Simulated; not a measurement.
{"formula": "BaBi2O4", "space_group": "C2/m", "property": "point defect", "of": {"defect": "Pb on Bi's site", "site": ["Bi", "4i", 0.0993, 0, 0.8142]}, "method": {"name": "r²SCAN+rVV10 supercell at one k-point, searched from several starting structures in PBEsol, relaxed in VASP, given its energies by single points in our DFT code, corrected for its size, and set against HSE06's band edges", "program": "VASP 6.6.1 for the supercells' structures, with our DFT code for their energies, our DFT code for the band edges and the permittivity, and pydefect 0.10.1 for the correction", "known_error": "Twenty-four acceptors' levels were 0.26 eV from measured ones on average, and mostly too deep, and localised holes were up to 0.8 eV too deep; formation energies were 0.5 eV off for Schottky and Frenkel pairs, nearly all in halides, and a like calculation of neutral oxygen vacancies was 0.8 eV off. All those tests but the oxygen vacancies' had VASP's energies for the supercells, and not our DFT code's. The cells weren't relaxed again in our DFT code, which would usually change the energies only slightly."}, "notes": ["Spin–orbit coupling is left out, and could move a level in the 6p shell of Pb by half an eV or more, though hardly one in its 6s shell.", "The remaining notes are on the crystal's structure and ground state.", "Without spin–orbit coupling, a wide gap in r²SCAN+rVV10 of an oxide of Bi is typically within about 10% of the measured edge of absorption.", "With spin–orbit coupling a gap in r²SCAN+rVV10 is usually too narrow, so it needn't be nearer the real one than the gap without."], "caution": "Some of these results are doubtful; see the notes after them.", "structure": {"cell": {"a": 19.614, "b": 4.425, "c": 6.076, "beta": 91.65}, "sites": [["Ba", "4i", 0.232, 0, 0.2672], ["Bi", "4i", 0.0993, 0, 0.8142], ["Bi", "4i", 0.4296, 0, 0.736], ["O", "4i", 0.0843, 0, 0.165], ["O", "4i", 0.2022, 0, 0.8403], ["O", "4i", 0.3367, 0, 0.5785], ["O", "4i", 0.4033, 0, 0.0739]], "relaxed_in": "r²SCAN+rVV10", "starting_structure": "a calculated one, made by putting other elements into a structure from the Materials Project or the Crystallography Open Database and relaxing it with the learned potential PET-OMat"}, "values": {"host_band_gap_eV": 3.72, "stable_charges": [1, 0, -1], "transition_levels": [{"charges": "+1/0", "above_valence_band_eV": null, "below_conduction_band_eV": null}, {"charges": "0/-1", "above_valence_band_eV": 1.03, "below_conduction_band_eV": 2.69, "kind": "hole localised at the defect"}], "formation_energy_with_fermi_level_at_valence_band_top_eV": {"+1": 0.64, "0": 1.32, "-1": 2.35}, "formation_energy_with_fermi_level_in_mid_gap_eV": 0.49, "growth_for_these_energies": {"favours_the_defect": "most", "chemical_potentials_from_elements_at_0_K_eV": {"Pb": -1.24, "Bi": -1.49}, "in_equilibrium_with": ["solid PbO from the Materials Project", "solid BaBiO₃ from the Materials Project"]}, "unpaired_electrons": {"+1": 0, "0": 1, "-1": 0}}, "ground_state": {"method": "r²SCAN+rVV10", "program": "our DFT code", "energy_above_hull_meV_per_atom": 0, "magnetic_order": "none"}, "notes_on_the_results": {"notes": ["Charges from +1 to −1 were calculated, in a supercell of 56 atoms whose images lie 10.7 Å apart. There, at one mean-value k-point, away from Γ, VASP relaxed nine defect structures with PBEsol, and then, with r²SCAN+rVV10, the best at each charge that the defect held. A relaxation stops, often at its first step in the second functional, once it is predicted to gain under 4 meV more in the first or 8 meV in the second, and that gain is counted. One that runs out of steps may have up to 50 meV left. The size correction (after Kumagai and Oba) uses a static permittivity of 9 to 38 by axis. Of two sites it is on the one that is lowest at a charge of −1, by 0.01 eV in PBEsol. Its other charges were started only there, and on another site its levels may differ.", "Aligned by the mean electrostatic potential, HSE06's valence-band top lies 0.52 eV below r²SCAN+rVV10's, and its conduction-band bottom 0.19 eV above r²SCAN+rVV10's, whose gap is 3.02 eV with the supercell's settings. These values leave out spin–orbit coupling, which narrows the ground state's gap by 0.16 eV. Unless it is said below, a deep level stays put while those edges move, so its depth changes by that edge's shift.", "The formation energies and levels are from single points in our DFT code with r²SCAN+rVV10, at the same k-point, on the structures that VASP relaxed: the perfect cell's and the defect's at charges of +1, 0 and −1, and also as the trapped hole distorts it. The elements' energies are our DFT code's too, as the chemical potentials are. The structures, the spins, the orbitals that decide which states count and the relaxation that follows a capture are VASP's. So are r²SCAN's own gap and band edges above, and the energy by which the perfect crystal traps a carrier, which therefore compares only roughly with the energies here.", "The level (+1/0) isn't settled, since if the localised hole comes out too deep, it comes out too near the valence band. The crossing (+1/−1) doesn't depend on that, and lies 0.85 eV above the valence-band top. At the level (0/−1) the hole is localised on and around one Pb (one with 4 O neighbours). Its energy is taken from the orbital that it empties, in the distorted cell with that orbital filled, since r²SCAN would spread it out, and moves with the valence-band top from r²SCAN to HSE06. In our tests holes that spread this far over their neighbours came out 0.2 to 0.3 eV too deep in a cell of the usual size.", "At a charge of −1, it has 4 O at 2.13 to 2.43 Å, where Bi had 4 O at 2.02 to 2.32 Å. At a charge of +1, it has 4 O at 2.03 to 2.16 Å, where Bi had 4 O at 2.02 to 2.32 Å, and lies 0.4 Å off the site. At a charge of 0 the defect has the localised hole. 30% of its orbital is on one Pb, with 44% in all on three O nearby. The Pb's 4 bonds to O, of 2.13 to 2.43 Å, shorten by between 0.07 and 0.12 Å. The Pb moves 0.22 Å relative to those neighbours.", "The following capture's numbers are only for information, and aren't settled, since the carrier is loosely trapped, and in GaN such a one's emission came out 0.8 eV too low. At a charge of 0 the defect can capture an electron from the conduction-band bottom, which frees 2.69 eV. The atoms then move, by 4.1 amu^½ Å in mass-weighted distance, and give 0.80 eV to phonons, so the emission peaks at 1.89 eV. Of that relaxation, 0.29 eV is the correction for the cell's size, mostly for the ions' polarisation beyond it. The motion and its forces are only those within the cell. By the forces that set off that motion, the phonons' mean energy is 45 meV, and so the Huang–Rhys factor is 18. That makes the band 0.45 eV wide at half its height in the cold, and 0.53 eV at 300 K. The two states' parabolas cross 1.1 eV up, which is the classical barrier to capture without light. Any error in HSE06's gap passes into these energies.", "By this method a hole also traps itself in the perfect crystal, by 0.50 eV, so no more than the rest of its depth binds it to the defect.", "These numbers aren't settled, and are only for information. Counted from the valence-band top, the runs put the level (+1/0) at 0.68 eV.", "O₂ is taken as no richer than at 1000 K and 1 bar, and all else is at 0 K. With the Fermi level less than 1.37 eV below the conduction-band bottom its energy is below zero, so it would form until it had pushed the Fermi level back.", "The charge 0 is stable by only 0.17 eV, which is within this method's error, so it may not be stable at all. Only the nearest neighbours are listed, so longer bonds may be left out. In such a compound of Bi, HSE06's gap may be too wide as well as too narrow, and the levels' depths err with it. The edges' error also passes into the formation energies of charged states, and of those with a shallow or localised carrier.", "The remaining notes are on the crystal's structure and ground state.", "The crystal's relaxation moved far from the starting structure."]}, "run_times": {"this_property": ["Our DFT code, r²SCAN single point (14 atoms, 36 k-points): 8 s on 4 vCPUs (AMD EPYC 9R45).", "Our DFT code, r²SCAN single point (14 atoms, 144 k-points): 12 s on 16 vCPUs (AMD EPYC).", "Our DFT code, r²SCAN single point with band energies, 4 runs (14 atoms): from 13 s (100 k-points, bands at 4 k-points) to 29 s (36 k-points, bands at 90 k-points) on 4 vCPUs (Intel Xeon), summing to 86 s.", "Our DFT code, HSE06 single point with band energies (14 atoms, 25 k-points, bands at 6 k-points): 93 s on 16 vCPUs (AMD EPYC).", "Our DFT code, r²SCAN DFPT Γ-point phonons, permittivity and Born charges with their ground state (14 atoms, 36 k-points, further k-points of its own for the field's response): 1.7 min on 4 vCPUs (Intel Xeon 6975P-C).", "pydefect, finite-size charge corrections, 18 runs: 2 to 4 s each on 4 vCPUs (AMD EPYC), summing to 51 s.", "Our DFT code, r²SCAN+rVV10 single point, 5 runs (56 atoms, 1 k-point): from 24 s (charged cell) to 53 s (spin-polarised) on 4 vCPUs (Intel Xeon), summing to 2.7 min.", "Our DFT code, r²SCAN+rVV10 single point with band energies, 2 runs (14 atoms, 100 k-points): 30 s (bands at 14 k-points) and 35 s (bands at 4 k-points) on 4 vCPUs (Intel Xeon).", "Its runs, timed or not, include those on the perfect crystal, and any on an element, but not those behind its hull of competing phases."]}}